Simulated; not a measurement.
{"formula": "Cs2TiI2Br4", "space_group": "I4/mmm", "property": "electric field gradients and quadrupole couplings", "method": {"name": "r²SCAN+rVV10", "program": "dft", "known_error": "In our tests on 74 crystals, 83 quadrupole couplings of various elements lay typically 10% from the measured ones, and within 25% four times in five, though small ones can be far off."}, "notes": ["The gradients are for atoms at rest. Vzz is the tensor's principal value of largest size. A coupling is the size of eQVzz/h, for the isotope's tabulated quadrupole moment Q (Stone, IAEA, INDC(NDS)-0833, 2021).", "Spin–orbit coupling is left out, which can move the gradients at and beside I. In our tests it moved some heavy elements' by next to nothing, and Bi's in Bi₂Se₃ by over half.", "The remaining notes are on the crystal's structure and ground state.", "The gap of a halide in r²SCAN+rVV10 is typically 25 to 35% too narrow, by our tests.", "With spin–orbit coupling a gap in r²SCAN+rVV10 is usually too narrow, so it needn't be nearer the real one than the gap without."], "structure": {"cell": {"a": 7.8, "c": 10.711}, "sites": [["Cs", "4d", 0, 0.5, 0.25], ["Ti", "2a", 0, 0, 0], ["I", "4e", 0, 0, 0.2591], ["Br", "8h", 0.2276, 0.2276, 0]], "relaxed_in": "r²SCAN+rVV10", "starting_structure": "a calculated one from the Alexandria database"}, "values": {"sites": {"Cs": {"Vzz_1e21_V_per_m2": 1.51, "asymmetry": 0.0, "isotope": "133Cs", "quadrupole_coupling_size_MHz": 0.125, "highest_NQR_line_MHz": 0.027}, "Ti": {"Vzz_1e21_V_per_m2": 1.73, "asymmetry": 0.0, "isotope": "49Ti", "quadrupole_coupling_size_MHz": 10.3, "highest_NQR_line_MHz": 2.22}, "I": {"Vzz_1e21_V_per_m2": 31.1, "asymmetry": 0.0, "isotope": "127I", "quadrupole_coupling_size_MHz": 518, "highest_NQR_line_MHz": 155}, "Br": {"Vzz_1e21_V_per_m2": 17.4, "asymmetry": 0.06, "Vzz_axis": "at right angles to c (towards a neighbouring Ti)", "isotope": "79Br", "quadrupole_coupling_size_MHz": 130, "highest_NQR_line_MHz": 65.1}}}, "ground_state": {"method": "r²SCAN+rVV10", "program": "dft", "energy_above_hull_meV_per_atom": 6, "magnetic_order": "none"}, "notes_on_the_results": {"notes": ["Among the atoms of Br, Vzz lies along 2 different directions.", "By Löwdin's projections, Br's p orbital along the axis of Vzz holds 1.69 electrons, and the two across it 1.82 each on average. These counts move charge from anions to cations, so they compare only between sites with like neighbours, and to about 0.03 electron. In our tests an imbalance of under 0.2 electron followed the gradient poorly."]}, "run_times": {"this_property": ["r²SCAN+rVV10 single point with electric field gradients (9 atoms, 5×5×5 k-mesh): 19 s on 4 vCPUs (Intel Xeon).", "r²SCAN+rVV10 single point (9 atoms, 5×5×5 k-mesh): 24 s on 4 vCPUs (Intel Xeon).", "Together these used 2.9 vCPU-minutes."]}}